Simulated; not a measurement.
{"formula": "LiBF4", "space_group": "P3_121", "property": "electric field gradients and quadrupole couplings", "method": {"name": "r²SCAN", "program": "dft", "known_error": "In our tests on 74 crystals, 83 quadrupole couplings of various elements lay typically 10% from the measured ones, and within 25% four times in five, though small ones can be far off."}, "notes": ["The gradients are for atoms at rest. Vzz is the tensor's principal value of largest size. A coupling is the size of eQVzz/h, for the isotope's tabulated quadrupole moment Q (Stone, IAEA, INDC(NDS)-0833, 2021). A site's number counts its element's sites in the structure's order.", "The remaining notes are on the crystal's structure and ground state.", "The gap of a halide in r²SCAN is typically 25 to 35% too narrow, by our tests."], "structure": {"cell": {"a": 4.815, "c": 10.917}, "sites": [["Li", "3a", 0.4557, 0, "1/3"], ["B", "3b", 0.45, 0, "5/6"], ["F", "6c", 0.0889, 0.6628, 0.2657], ["F", "6c", 0.1529, 0.7418, 0.7983]], "relaxed_in": "r²SCAN", "starting_structure": "a measured one from the Crystallography Open Database"}, "values": {"sites": {"Li": {"Vzz_1e21_V_per_m2": 0.052, "asymmetry": 0.35, "isotope": "7Li", "quadrupole_coupling_size_MHz": 0.051, "highest_NQR_line_MHz": 0.026}, "B": {"Vzz_1e21_V_per_m2": -0.025, "asymmetry": 0.21, "Vzz_axis": "at 36° to its shortest bond (to F)", "isotope": "11B", "quadrupole_coupling_size_MHz": 0.024, "highest_NQR_line_MHz": 0.012}, "F1": {"Vzz_1e21_V_per_m2": 15.2, "asymmetry": 0.08}, "F2": {"Vzz_1e21_V_per_m2": 15.0, "asymmetry": 0.06}}}, "ground_state": {"method": "r²SCAN", "program": "dft", "energy_above_hull_meV_per_atom": 5, "magnetic_order": "none"}, "notes_on_the_results": {"notes": ["By Löwdin's projections, B's p orbital along the axis of Vzz holds 0.51 electrons, and the two across it 0.51 each on average. These counts move charge from anions to cations, so they compare only between sites with like neighbours, and to about 0.03 electron. In our tests an imbalance of under 0.2 electron followed the gradient poorly.", "The remaining notes are on the crystal's structure and ground state.", "The crystal lies 5 meV per atom above another structure of this formula, one from our own calculations in space group Cmcm."]}, "run_times": {"this_property": ["r²SCAN single point with electric field gradients (18 atoms, 243 k-points): 16 s on 4 vCPUs (AMD EPYC).", "r²SCAN single point (18 atoms, 243 k-points): 16 s on 4 vCPUs (AMD EPYC).", "Together these used 2.1 vCPU-minutes."]}}